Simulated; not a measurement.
{"formula": "ZrIr", "space_group": "Pnma", "property": "relaxed structure and formation energy", "method": {"name": "r²SCAN", "program": "our DFT code", "known_error": "On alloys and other crystals with few anions or none in our tests, it missed measured formation enthalpies by 0.05 eV per atom and volumes by 1.5% on average. Its competing phases and elements may have used any of our builds. Put on one zero, their energies agreed within 0.13 meV per atom in nine of ten, but about one magnetic run in fifty ended in another state."}, "notes": ["A learned potential took the relaxation's first steps, and DFT finished it. No distortion of lower symmetry was looked for, except any that an order of spins or orbitals brings, so the crystal may be unstable against one.", "The values with spin–orbit coupling rest on a further run, with no atom moved. All the others leave it out. In our tests on six compounds, our DFT code and VASP differed by 0.01 eV per atom on average in the coupling's effect on the formation energy.", "The hull is built from a list of measured and predicted phases of these elements, in the same method. Most of those were relaxed by a learned potential and then loosely by DFT, which in a few left the potential's cell as it was.", "In our tests the cohesive energies of 22 transition metals missed by 0.4 eV per atom on average, and a compound carries its elements' errors in proportion.", "The states at the Fermi level are averaged over about 0.1 eV.", "The formation energy is relative to ω-Zr (lower in r²SCAN than its usual form) and fcc Ir."], "structure": {"cell": {"a": 6.141, "b": 4.447, "c": 5.379}, "sites": [["Zr", "4c", 0.1746, 0.25, 0.1393], ["Ir", "4c", 0.0455, 0.25, 0.6707]], "relaxed_in": "r²SCAN", "before_relaxation": {"source": "a calculated one from the Alexandria database", "space_group": "Pnma", "cell": {"a": 6.114, "b": 4.484, "c": 5.44}, "sites": [["Zr", "4c", 0.1719, 0.25, 0.1388], ["Ir", "4c", 0.0475, 0.25, 0.6676]]}}, "values": {"formation_energy_eV_per_atom": -0.953, "energy_above_hull_meV_per_atom": 19, "cohesive_energy_eV_per_atom": 7.36, "band_gap_eV": 0.0, "states_at_fermi_level_per_eV_per_atom": 0.51, "unenhanced_sommerfeld_coefficient_mJ_per_K2_per_mol_of_atoms": 1.19, "density_g_per_cm3": 12.82, "volume_Å3_per_atom": 18.36, "magnetic_order": "none", "formation_energy_with_spin_orbit_eV_per_atom": -0.941, "band_gap_with_spin_orbit_eV": 0.0, "states_at_fermi_level_with_spin_orbit_per_eV_per_atom": 0.49, "dimensions_of_bonding": 3, "is_polar": false, "nearest_neighbours_Å": {"Zr–Ir": 2.64}, "neighbours": {"Zr": "7 Ir at 2.64 to 2.97 Å and 8 Zr (2 at 3.29, 2 at 3.43 and 4 at 3.61 Å)", "Ir": "7 Zr at 2.64 to 2.97 Å and 4 Ir (2 at 2.94 and 2 at 3.19 Å)"}, "lowest_mixture_of_other_formulas": [{"formula": "Zr3Ir2", "space_group": "I4/mcm", "share_of_atoms": 0.625, "formation_energy_eV_per_atom": -0.84, "structure_is_by_analogy": true}, {"formula": "ZrIr2", "space_group": "I4_1/amd", "share_of_atoms": 0.375, "formation_energy_eV_per_atom": -0.863, "structure_is_from": "Alexandria"}], "energy_above_that_mixture_meV_per_atom": -105}, "measured": ["Measured on ZrIr (Pm-3m): volume 18.26 Å³/atom (diffraction)."], "notes_on_the_results": {"notes": ["The crystal lies 19 meV per atom above another structure of this formula, one from the Materials Project in space group Cmcm. That structure has a formation energy of −0.972 eV per atom and 18.3 Å³ per atom, and is listed with 8 atoms in its primitive cell. On its own mesh of k-points, that structure's gap is zero in r²SCAN.", "The relaxed crystal is itself among the listed phases, one built by analogy with a form of ZrRh.", "No lower state came from starting with parallel spins."]}, "run_times": {"relaxation_and_ground_state": ["The learned potential PET-MAD, first guess at the structure, which DFT may not use (8 atoms): 18 s on 4 vCPUs (AMD EPYC).", "Our DFT code, r²SCAN single point, 5 runs (8 atoms): from 14 s (240 k-points, light settings) to 30 s (588 k-points) on 4 vCPUs (Intel Xeon), summing to 1.9 min.", "Our DFT code, r²SCAN relaxation (8 atoms, 240 k-points, 7 steps): 12 s on 16 vCPUs (Intel Xeon).", "Our DFT code, r²SCAN single point with band energies (8 atoms, 336 k-points, bands at 270 k-points): 16 s on 16 vCPUs (Intel Xeon).", "Our DFT code, r²SCAN single point with density of states (8 atoms, 180 k-points, 1,440-point k-mesh for the density of states): 6 s on 16 vCPUs (Intel Xeon).", "Our DFT code, r²SCAN+SOC single point with density of states (8 atoms, 180 k-points, 1,440-point k-mesh for the density of states): 21 s on 16 vCPUs (AMD EPYC).", "Together these used 24 vCPU-minutes."]}}